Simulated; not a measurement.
{"formula": "BSb", "space_group": "F-43m", "property": "a U for most anions' p and metals' d shells, and the gap", "method": {"name": "ACBN0, starting from the crystal as relaxed in r²SCAN", "program": "Octopus 16.4; Quantum ESPRESSO 7.5", "run_in": "PBEsol+U by ACBN0", "as_run": ["Octopus calculated a U, less its J, for each shell below, from its own orbitals and occupations by ACBN0, self-consistently in PBEsol, without spin or spin–orbit coupling and with no atom moved."], "by_quantity": ["band gap: PBEsol with ACBN0's U's; with no U on a p shell"], "in_general": "ACBN0 gives most anions' p shells and most metals' filled or filling d shells a U, from their Hartree–Fock energy, self-consistently in PBEsol without spin–orbit coupling. Its orbitals aren't orthogonalised, which can change gaps by 1 eV. A magnet starts from its ground state's order, and its orbitals' states aren't searched. On 67 crystals, four magnetic, our tests missed measured gaps by 0.5 eV on average, and by up to 2.4. Octopus calculates the U's and the bands, and Quantum ESPRESSO checks the gap with the same U's. Our own scripts read the gaps from them."}, "notes": ["Octopus calculated a U, less its J, for each shell below, from its own orbitals and occupations by ACBN0, self-consistently in PBEsol, without spin or spin–orbit coupling and with no atom moved.", "The band edges were sought on the k-mesh, and at the ground state's own edges and nearest valleys.", "No p shell gets a U in this crystal, so a gap between s and p bands stays about as narrow as in plain PBEsol."], "values": {"band_gap_by_ACBN0_in_eV": "0.65 (with no U on a p shell)", "mean_U_of_the_most_electronegative_anion's_p_shell_by_ACBN0_in_eV": null}, "structure": {"cell": {"a": 5.248}, "sites": [["B", "4a", 0, 0, 0], ["Sb", "4c", 0.25, 0.25, 0.25]], "relaxed_in": "r²SCAN", "starting_structure": "a calculated one from the Materials Project"}, "notes_on_the_results": {"notes": ["Hubbard U: Sb 4d 18.28 eV. No other shell gets one. A state counts towards a U by its share on that shell, so the U is smaller, often by half, where the shell's band mixes with another.", "Band gap: those U's give 0.65 eV (Quantum ESPRESSO, which checks it, gives 0.65 eV). It is indirect, and the least direct one is 2.62 eV. In plain PBEsol, on the same structure, the gap is 0.65 eV."]}, "run_times": {"this_calculation": ["Octopus, PBEsol ACBN0 self-consistent DFT+U ground state with a second run without U (2 atoms, 4×4×4 k-mesh, 22×22×22 real-space grid): 57 s on 16 vCPUs (AMD EPYC)."]}}